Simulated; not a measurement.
{"formula": "NaHfO(PO4)", "space_group": "C2/c", "property": "electric field gradients and quadrupole couplings", "method": {"name": "r²SCAN", "program": "dft", "known_error": "In our tests on 74 crystals, 83 quadrupole couplings of various elements lay typically 10% from the measured ones, and within 25% four times in five, though small ones can be far off."}, "notes": ["The gradients are for atoms at rest. Vzz is the tensor's principal value of largest size. A coupling is the size of eQVzz/h, for the isotope's tabulated quadrupole moment Q (Stone, IAEA, INDC(NDS)-0833, 2021). A site's number counts its element's sites in the structure's order.", "Spin–orbit coupling is left out, which can move the gradients at and beside Hf. In our tests it moved some heavy elements' by next to nothing, and Bi's in Bi₂Se₃ by over half.", "The remaining notes are on the crystal's structure and ground state.", "The gap in r²SCAN is typically 20 to 30% too narrow, by our tests."], "structure": {"cell": {"a": 6.913, "b": 8.696, "c": 7.433, "beta": 115.38}, "sites": [["Na", "4e", 0, 0.3312, 0.25], ["Hf", "4a", 0, 0, 0], ["P", "4e", 0, 0.6754, 0.25], ["O", "4e", 0, 0.0799, 0.25], ["O", "8f", 0.0874, 0.2228, 0.6312], ["O", "8f", 0.176, 0.4315, 0.8941]], "relaxed_in": "r²SCAN", "starting_structure": "a calculated one from the Alexandria database"}, "values": {"sites": {"Na": {"Vzz_1e21_V_per_m2": -2.29, "asymmetry": 0.45, "Vzz_axis": "along b (towards a neighbouring O)", "isotope": "23Na", "quadrupole_coupling_size_MHz": 5.76, "highest_NQR_line_MHz": 2.97}, "Hf": {"Vzz_1e21_V_per_m2": -52.5, "asymmetry": 0.29, "isotope": "177Hf", "quadrupole_coupling_size_MHz": 4276, "highest_NQR_line_MHz": 909}, "P": {"Vzz_1e21_V_per_m2": -0.6, "asymmetry": 0.37}, "O1": {"Vzz_1e21_V_per_m2": -1.42, "asymmetry": 0.01, "isotope": "17O", "quadrupole_coupling_size_MHz": 0.88, "highest_NQR_line_MHz": 0.264}, "O2": {"Vzz_1e21_V_per_m2": 9.45, "asymmetry": 0.13, "isotope": "17O", "quadrupole_coupling_size_MHz": 5.85, "highest_NQR_line_MHz": 1.75}, "O3": {"Vzz_1e21_V_per_m2": 9.49, "asymmetry": 0.12, "isotope": "17O", "quadrupole_coupling_size_MHz": 5.88, "highest_NQR_line_MHz": 1.76}}}, "ground_state": {"method": "r²SCAN", "program": "dft", "energy_above_hull_meV_per_atom": 17, "magnetic_order": "none"}, "run_times": {"this_property": ["r²SCAN single point with electric field gradients (16 atoms, 180 k-points): 27 s on 4 vCPUs (Intel Xeon)."]}}